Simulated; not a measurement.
{"formula": "ThRu2", "space_group": "Fd-3m", "property": "surface energy and work function", "of": {"face": "(1 1 1)", "terminations": ["Ru, with Th at 0.56 Å beneath it as cut", "Th, with 3 Ru at 1.66 Å beneath it as cut"]}, "method": {"name": "r²SCAN on a slab", "program": "dft", "known_error": "In our r²SCAN tests on four faces of Fe and Ni, work functions were 0.25 to 1.0 eV too low, and Fe's mean surface energy matched measurement; other magnets' are untested."}, "notes": ["The slab was started in the crystal's magnetic order, and no other was tried at the face.", "The surface stress is rough: in our test on one face of a metal, it went from 0.8 to 1.9 N/m with the mesh and the thickness.", "The moments are sizes, for each element's outermost atoms, however deep those lie. Each is within a sphere whose radius is about 0.4 of its atom's shortest bond, so a change in that bond at the face changes the value by that alone.", "The cut breaks 35.9 Th–Ru (3.16 to 3.19 Å), 12.0 Ru–Ru (2.71 Å) and 12.0 Th–Th (3.30 Å) bonds per nm², for the two new faces together.", "The slab's two sides differ, so its energy and stress are their means, and any pair of numbers is in the order of the terminations.", "The slab is bare and stoichiometric. A learned potential (PET-OMat) chose its cut and starting positions, from which r²SCAN relaxed it, with its middle held. A reconstruction may have been missed, and no other thickness was tried.", "The values leave out spin–orbit coupling.", "The remaining notes are on the crystal's structure and ground state.", "The magnetic orders were compared without spin–orbit coupling, which is strong on Ru, and can change which is lowest."], "caution": "Some of these results are doubtful; see the notes after them.", "values": {"mean_surface_energy_J_per_m2": 1.92, "work_function_eV": [3.4, 2.28], "mean_tensile_surface_stress_averaged_over_directions_N_per_m": 4.6, "outer_atoms_move_out_from_slab_middle_A": [{"Ru": -0.26}, {"Th": -0.21}], "moment_within_spheres_of_topmost_atoms_μB": [{"Ru": 0.33}, {"Ru": 0.2}], "their_moment_within_spheres_in_the_crystal_μB": [{"Ru": 0.16}, {"Ru": 0.34}]}, "structure": {"origin_choice": 2, "cell": {"a": 7.638}, "sites": [["Th", "8a", 0.125, 0.125, 0.125], ["Ru", "16d", 0.5, 0.5, 0.5]], "relaxed_in": "r²SCAN", "starting_structure": "a measured one from the Crystallography Open Database", "slab": {"atoms": 24, "thickness_A": 17.8, "surface_cell": {"a": 5.38, "b": 5.38, "gamma": 120.0}}}, "ground_state": {"method": "r²SCAN", "program": "dft", "energy_above_hull_meV_per_atom": 59, "magnetic_order": "ferrimagnetic", "kind_of_order_is_decided_in_this_method": false}, "notes_on_the_results": {"notes": ["Another cut of this face gives 1.83 J/m², as the mean of its two sides.", "Another cut of this face, which the learned potential puts about as low or lower, wasn't calculated to the end or failed a check.", "The remaining notes are on the crystal's structure and ground state.", "The magnetic order is undecided, since the lowest states are too close to rank with confidence. DFT often gives a metal weak moments that the real one lacks, so this one's may not be real.", "In its magnetic order, a distortion strains the crystal by up to 0.8%, which is averaged out in the structure that is given."]}, "run_times": {"this_property": ["The learned potential PET-OMat, first guess at the structure, which DFT may not use (12 atoms): 7 s on 4 vCPUs (Intel Xeon).", "The learned potential PET-OMat, screening and relaxations of candidate slabs, 3 runs (at most 96 atoms): from 77 s (1 face) to 6.8 min (7 faces) on 16 vCPUs (AMD EPYC), summing to 9.8 min.", "r²SCAN relaxation in a fixed cell, 6 runs (spin-polarised, cell with vacuum): from 4.1 min (24 atoms, 49 k-points, 5 steps) to 85 min (48 atoms, 28 k-points, 22 steps) on 16 vCPUs, summing to 2.4 h.", "r²SCAN relaxation in a fixed cell, 4 runs (spin-polarised, cell with vacuum): from 22 s (36 atoms, 28 k-points, 8 steps) to 1.7 min (72 atoms, 16 k-points, 23 steps) on one H100 GPU, summing to 3.9 min.", "r²SCAN single point, 7 runs: from 2.1 min (12 atoms, 968 k-points, spin-polarised) to 11 min (48 atoms, 66 k-points, spin-polarised, cell with vacuum) on 16 vCPUs, summing to 40 min.", "r²SCAN single point, 4 runs (spin-polarised): from 10 s (12 atoms, 935 k-points) to 23 s (48 atoms, 66 k-points, cell with vacuum) on one H100 GPU, summing to 69 s.", "r²SCAN single point, 2 runs: 5.0 min (24 atoms, 510 k-points) and 11 min (12 atoms, 900 k-points, spin-polarised) on 4 vCPUs.", "Together these used 52 vCPU-hours and 5.1 min of an H100.", "These runs were for 7 cuts of its faces together."]}}